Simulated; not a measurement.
{"formula": "LiSrWF8", "space_group": "I-4", "property": "refractive index and optical absorption", "method": {"name": "r²SCAN+U by independent particles, moved to HSE06's gap, without excitons, local fields, phonons or spin–orbit coupling", "program": "dft", "known_error": "We have no test on magnets, and in our tests on 54 other crystals with direct gaps over 1.2 eV, it missed the refractive index measured below the gap by 3% on average."}, "notes": ["In a magnet one shift for all transitions is crude, and those within an ion's own shell, which colour many such crystals, are missing. If p, d or f levels of W form a band edge, spin–orbit coupling mixes them, which can brighten a weak or forbidden transition, though not one that parity forbids, and can shrink the spread between polarisations.", "Spin–orbit coupling, which is left out, may change the gap and this spectrum.", "The onsets share the error of HSE06's gap. In our one test on a magnet of a 4d or 5d metal HSE06's gap was about 2 eV wider than the measured one, and in 44 magnetic insulators of 3d metals it missed by 0.7 eV on average.", "Coordinates of k are in the reciprocal axes of the conventional cell.", "The remaining notes are on the crystal's structure and ground state.", "The gap in r²SCAN+U may be too narrow, but a U on Mo or W can also open a gap in a crystal that is really a metal.", "The magnetic orders were compared without spin–orbit coupling, which is strong on W, and can change which is lowest.", "r²SCAN+U can choose the wrong magnetic order, or give one to a crystal that really has none.", "A U can give moments to a compound with one d electron that really has none, as it does the metal SrVO₃, and VO₂, whose ions really pair."], "caution": "The crystal's structure or ground state is in some doubt; see the notes after the results.", "structure": {"cell": {"a": 5.095, "c": 11.152}, "sites": [["Li", "2a", 0, 0, 0], ["Sr", "2c", 0, 0.5, 0.25], ["W", "2b", 0, 0, 0.5], ["F", "8g", 0.1332, 0.1951, 0.6401], ["F", "8g", 0.1888, 0.7122, 0.0631]], "relaxed_in": "r²SCAN+U (U = 3 eV on W)", "starting_structure": "a calculated one, made by putting other elements into a structure from the Materials Project or the Crystallography Open Database and relaxing it with the learned potential PET-OMat"}, "values": {"refractive_index_at_long_wavelengths": 1.56, "electronic_permittivity": 2.44, "refractive_index_at_589_nm": 1.58, "refractive_index_at_589_nm_by_polarisation": {"across c": 1.56, "along c": 1.61}, "birefringence_at_long_wavelengths": 0.049, "birefringence_at_589_nm": 0.052, "abbe_number": 57, "onset_of_direct_absorption_at_1_per_μm_eV": 6.23, "onset_above_band_gap_eV": 2.75, "onset_of_direct_absorption_at_10_per_μm_eV": 7.45, "direct_absorption_at_589_nm_per_μm": 0, "efficiency_of_an_ideal_solar_cell_0.5_μm_thick_by_direct_absorption_percent": 0.1}, "ground_state": {"method": "r²SCAN+U", "program": "dft", "energy_above_hull_meV_per_atom": 11, "magnetic_order": "ferromagnetic", "kind_of_order_is_decided_in_this_method": false}, "notes_on_the_results": {"notes": ["Every transition is moved up by 0.11 eV, which makes the least direct gap 3.50 eV, as in HSE06. That is also its band gap, to within 0.02 eV.", "The transition across r²SCAN+U's least direct gap, at the zone-boundary point k = (0.5, 0.5, 0), is forbidden or nearly so: its Kane energy 2|p|²/m is under 0.01 eV. No transition at that point up to 3.0 eV higher has a mean Kane energy of 1 eV.", "Direct absorption that is under 1 per μm, but can still matter in a thick piece, begins at the least direct gap of 3.50 eV.", "Some polarisation reaches 1 per μm at 6.21 eV, and at 6.43 eV all of them do, a spread of 0.22 eV. By axis, it is first reached at 6.21 eV across c and 6.42 eV along c. In between, the strongest absorption falls back to 0.32 per μm, at 6.34 eV.", "Up to 10 eV, the mean ε₂, smoothed by 0.1 eV, has peaks of 2.0 at 8.0 eV and 2.7 at 8.7 eV.", "The remaining notes are on the crystal's structure and ground state.", "The magnetic order is undecided, since the lowest states are too close to rank with confidence."]}, "run_times": {"this_property": ["HSE06 single point with band energies, 2 runs (11 atoms, 32 k-points, bands at 2 k-points, spin-polarised): 19 to 32 s each on 16 vCPUs (Intel Xeon).", "PBEsol+U single point, 2 runs (11 atoms, 16 k-points, spin-polarised): 4 to 8 s each on 4 vCPUs (Intel Xeon).", "PBEsol+U search for the lowest filling of the orbitals (11 atoms, 16 k-points, spin-polarised, light settings): 11 s on 4 vCPUs (AMD EPYC).", "r²SCAN+U single point with independent-particle optics (11 atoms, 256 k-points, 85 bands, k·p interpolation between the k-points, spin-polarised): 97 s on 4 vCPUs (AMD EPYC).", "r²SCAN+U single point with independent-particle optics (11 atoms, 256 k-points, 1 k-point for the optics, 28 empty bands, spin-polarised): 73 s on 4 vCPUs (AMD EPYC).", "Together these used 26 vCPU-minutes."]}}